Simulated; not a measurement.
{"fragment": "HI", "formula": "HI", "covered_by": "F*, 12 in the cell, or 11.9 a nm²", "face": "Rh(111)", "about": "Part of a network of reactions for the thermal atomic layer deposition of Rh on itself. The slab was cut from the crystal at rev-vdW-DF2's lattice (a = 3.811 Å), and is 6.6 Å thick, with its lowest 50% of atoms held. In rev-vdW-DF2's tests of this slab with Cl, CO and an adatom, a finer k-mesh than the energies' moved an energy of adsorption by up to 0.01 eV (0.6%), a wider cell (where the site was the same) by 0.04 eV (2.1%), and more held layers by 0.06 eV (3.0%), where the percentages are of those energies' mean size. The clean slab has no moment in rev-vdW-DF2, but r²SCAN+rVV10 has a magnetic state that is 3 meV an atom lower, which isn't used.", "method": "Plane-wave PAW DFT in our DFT code. rev-vdW-DF2 made the structures and vibrations, from starts that learned potentials proposed, and r²SCAN+rVV10, optB88-vdW and RPBE are single points on those structures. optB88-vdW is close kin to rev-vdW-DF2, so their agreement shows little. RPBE has no dispersion, so it binds large fragments too weakly, to the slab and to each other. A star marks what is adsorbed. Energies are electronic, with no zero-point energy unless they say so. PET-MAD ran with D3 dispersion. The slab is Rh64, with its lowest 32 atoms held, in a cell of 1.01 nm² by 22.5 Å, with a dipole correction. Its k-mesh is 2×2 shifted for structures and 3×3 shifted for energies, which are extrapolated from a Gaussian smearing of 0.2 eV. Each energy had a search for lower electronic states. rev-vdW-DF2's also tested for a magnet, and the other methods have spin only where it found one. In a bond or a structure the slab's atoms are marked (s) and the layer's (l), and z is from the slab's highest atom under the layer alone. Atoms count as bonded within 1.22 times the sum of their covalent radii plus 0.1 Å, and hollows of different stacking aren't told apart. Wavenumbers are with the slab held still, so by the reduced mass the stretch of a bond to one of its atoms is too low, by up to about half where that atom is much the lighter. The layer is held still too, so the stretch of a heavy atom's bond to one of its light atoms can be several times too low. The layer's copies are spectators, and whatever the equation names is added to them. Every structure has that same count, which stay whole on the slab but are arranged anew, and its energy is taken against the layer alone, as its own search arranged it, which needn't be the lowest way. What is added can squeeze the spectators into the rest of a small cell, which can cost more than on a wide face at this coverage. Only a metal atom that is added, bare or in a complex, may bond to spectators, and not if one of its ligands is their like. Any other bond to one counts as another species, and so as another step. Whether such a layer would form, or last at a process's temperature, isn't tested here.", "the_layer_alone_in_rev-vdW-DF2": {"copies_by_their_bonds": {"F to 2 Rh": 6, "F to 1 Rh": 4, "F to 3 Rh": 2}}, "known_errors": ["Against 9 binding energies of H, O and small molecules on Ru, Rh and Ir, derived from measurements, the mean absolute error was 0.33 eV (29% of the mean size) in rev-vdW-DF2, 0.49 (43%) in r²SCAN+rVV10, 0.33 (29%) in optB88-vdW and 0.29 (25%) in RPBE. In rev-vdW-DF2, all of them were too strong. RPBE's error is mostly that of NH₃ and two alkanes, which it binds too weakly or not at all. In rev-vdW-DF2, 7 differences between them of over 0.2 eV (0.61 on average) were 25% off, and 100% had the right sign. So rev-vdW-DF2 missed our pass mark (0.2 eV and 25%, with differences under 50% off and 85% right in sign). Trends between faces are barely tested. No measured case had a halogen, a precursor or a large ligand, or was on Mo or a compound.", "That check is of clean faces. Among spectators only two values were checked, water's binding among O on Ru and CO's barrier to burning among O on Rh (with 0.44 of a layer, against the measured 0.5), and the mean absolute error was 0.18 eV (20% of the mean size) in rev-vdW-DF2, 0.33 (37%) in r²SCAN+rVV10, 0.18 (21%) in optB88-vdW and 0.27 (30%) in RPBE. These are too few for a pass.", "A lower arrangement may exist. A fragment that is no step's reactant has seldom had such a start.", "Of 161 random states and tops on covered faces, a search twice as long from another seed found one lower by over 0.1 eV for 29 (18%), by 1.12 eV at most, and only a higher one for 25. It found one for 1 of the 2 that had none.", "In 14 random cases with no spin in the narrower cells, VASP's r²SCAN+rVV10 gave the saddles' heights over their two ends within 0.008 eV of this program's on average (1.0% of their mean size), and 0.04 eV at worst."], "search": "The learned potential PET-MAD relaxed 72 starts, and then 32 changes to the lowest. One more had DFT's state on the clean face, held while the spectators settled. Some were set aside, as it bonded to a spectator (37 starts); a spectator rose out of contact with the slab (7 starts); it broke up (1 start). Another learned potential relaxed the lowest again. DFT relaxed 6 of the proposed structures.", "reaction": "HI(g) → HI*", "its_energy_eV": {"covered": {"rev-vdW-DF2": -0.56, "r²SCAN+rVV10": -0.86, "optB88-vdW": -0.59, "RPBE": 0.63, "range": "1.49 eV, 226% of their mean size (0.30 eV without RPBE)", "signs": "differ, but only by RPBE's"}, "clean": {"rev-vdW-DF2": -0.76, "r²SCAN+rVV10": -0.9, "optB88-vdW": -0.77, "RPBE": -0.15}}, "rise_from_the_clean_face_eV": {"rev-vdW-DF2": 0.2, "r²SCAN+rVV10": 0.04, "optB88-vdW": 0.18, "RPBE": 0.78, "range": "0.74 eV, 247% of their mean size (0.16 eV without RPBE)", "signs": "agree"}, "in_rev-vdW-DF2": {"bonded": "I to 1 Rh", "bonded_on_the_clean_face": "I to 1 Rh", "bonds_to_the_slab_Å": {"I1–Rh(s)": [2.65]}, "own_bonds_Å": {"I1–H2": 1.65}, "bader_charge_e": 0.51, "bader_charges_e": {"I1": 0.53, "H2": -0.02}, "work_function_eV": {"the_layer_alone": 8.14, "with_it": 6.92}, "wavenumbers_cm-1": "47 66 110 230 540 2098", "to_the_nearest_spectators_Å": ["I1–F(l) 2.88", "I1–F(l) 2.90", "H2–F(l) 2.92"], "structure_Å": "I1 0.00 0.00 2.67; H2 1.43 -0.80 2.89; Rh(s) -0.03 0.02 0.02; F(l) -2.78 0.00 1.90; F(l) -1.38 2.43 1.90; F(l) 4.01 -0.74 1.51"}, "doubts": ["Some of these results are doubtful; see the notes after them."], "notes_on_the_results": {"doubts": ["In rev-vdW-DF2 5 of 6 starts of HI* didn't stay as they were. The lowest of those became H* + I*, 2.26 eV below the given state, which may be short-lived.", "In rev-vdW-DF2 1 of 2 starts of HI* on the clean face didn't stay as they were. The lowest of those became H* + I*, 1.99 eV below the given state, which may be short-lived."]}, "run_times": ["a search for a fragment's layers with the learned potential PET-MAD (88 atoms): 1,709 s on 16 vCPUs (AMD EPYC).", "anneals by molecular dynamics, and relaxations with a learned potential, and not DFT (76 atoms): 104 s on one shared H100.", "relaxations with a learned potential, and not DFT, 2 runs (76 to 78 atoms): 2 to 3 s each on one shared H100.", "rev-vdW-DF2 relaxation of a slab in our DFT code, 10 runs (76 to 78 atoms): 58 to 506 s each on 16 vCPUs (AMD EPYC, Intel Xeon).", "rev-vdW-DF2 single point on a slab in our DFT code, with a search for lower electronic states, 3 runs (76 to 78 atoms): 21 to 587 s each on 16 vCPUs (AMD EPYC, Intel Xeon).", "a search for a fragment's poses with the learned potential PET-MAD (66 atoms): 242 s on 16 vCPUs (AMD EPYC).", "a search for a fragment's poses among spectators with the learned potential PET-MAD (78 atoms): 367 s on 16 vCPUs (AMD EPYC).", "a search for spectators' places around a held fragment with the learned potential PET-MAD (78 atoms): 141 s on 16 vCPUs (Intel Xeon).", "r²SCAN+rVV10 single point on a slab in our DFT code, with a search for lower electronic states, 2 runs (76 to 78 atoms): 120 to 145 s each on 16 vCPUs (AMD EPYC).", "optB88-vdW single point on a slab in our DFT code, with a search for lower electronic states, 2 runs (76 to 78 atoms): 36 to 105 s each on 16 vCPUs (AMD EPYC, Intel Xeon).", "RPBE single point on a slab in our DFT code, with a search for lower electronic states, 2 runs (76 to 78 atoms): 35 to 71 s each on 16 vCPUs (AMD EPYC, Intel Xeon).", "rev-vdW-DF2 force constants of an adsorbate by finite differences in our DFT code (78 atoms): 381 s on 16 vCPUs (Intel Xeon)."]}